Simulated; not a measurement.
{"formula": "InV3O9", "space_group": "C2/c", "property": "phonon spectrum", "method": {"name": "harmonic phonons by finite displacements in r²SCAN", "program": "Our DFT code for the forces and phonopy 4.13 for the interpolation, with our own scripts for the force constants and sums", "known_error": "In our tests of r²SCAN, 11 of 136 crystals with a measured structure had an imaginary mode, and in 7 crystals whose lowest mode was at 20i to 73i cm⁻¹, VASP's lay within 9 cm⁻¹ of it."}, "notes": ["The LO–TO splitting is from Born charges and ε∞ found by perturbation theory in our DFT code with r²SCAN.", "The optical frequencies at Γ are without the shift of the longitudinal modes.", "The zone's boundary is listed only where a wave doubles the cell.", "A negative frequency is an imaginary one.", "Wavevectors q are in the reciprocal axes of the conventional cell.", "The remaining notes are on the crystal's structure and ground state.", "In our tests on thirteen oxides of pentavalent V, the gap in r²SCAN was from 13% narrower than the measured one to 30% wider, and more often wider."], "caution": "Some of these results are doubtful; see the notes after them.", "values": {"has_imaginary_modes": null, "highest_frequency_cm-1": 1044, "optical_frequencies_at_gamma_cm-1": [30, 61, 63, 64, 71, 82, 90, 103, 108, 111, 120, 124, 143, 148, 148, 150, 157, 172, 179, 191, 193, 215, 221, 221, 229, 229, 240, 242, 251, 259, 264, 267, 276, 285, 296, 303, 308, 317, 317, 325, 328, 335, 346, 351, 352, 368, 369, 381, 406, 406, 410, 471, 475, 493, 518, 550, 571, 680, 759, 787, 807, 848, 867, 871, 873, 909, 920, 922, 976, 982, 987, 995, 1004, 1007, 1034], "highest_longitudinal_frequency_at_gamma_cm-1": 1044, "frequencies_at_zone_boundary_cm-1": {"q = (1/2, 1/2, 1/2)": [15, 42, 45, 52, 61, 62, 65, 74, 81, 84, 95, 103, 111, 116, 127, 138, 145, 150, 159, 166, 180, 187, 194, 197, 209, 211, 216, 226, 230, 240, 242, 248, 249, 264, 273, 275, 283, 294, 308, 315, 316, 320, 334, 335, 337, 347, 351, 364, 366, 375, 376, 396, 404, 409, 468, 477, 506, 512, 561, 564, 706, 725, 822, 828, 834, 867, 870, 911, 918, 924, 978, 988, 990, 992, 997, 1003, 1024, 1029], "q = (1, 0, 0)": [18, 48, 55, 58, 60, 65, 69, 74, 85, 94, 95, 98, 118, 126, 127, 130, 143, 148, 149, 164, 185, 189, 192, 193, 198, 208, 219, 230, 235, 237, 242, 246, 249, 262, 279, 285, 285, 296, 304, 309, 312, 319, 332, 335, 336, 337, 360, 361, 361, 375, 392, 402, 402, 405, 474, 481, 495, 524, 548, 567, 681, 760, 799, 825, 846, 850, 866, 911, 918, 921, 984, 985, 993, 994, 996, 999, 1031, 1038], "q = (1/2, 1/2, 0)": [22, 32, 47, 50, 54, 62, 67, 79, 88, 88, 98, 103, 104, 116, 122, 133, 138, 151, 168, 175, 180, 184, 191, 198, 210, 214, 219, 228, 230, 232, 241, 246, 250, 264, 271, 274, 286, 291, 309, 312, 316, 324, 331, 335, 337, 344, 355, 362, 367, 377, 383, 388, 403, 410, 474, 476, 496, 520, 558, 566, 680, 770, 773, 832, 872, 879, 896, 896, 900, 907, 978, 987, 990, 992, 996, 1004, 1028, 1029], "q = (0, 0, 1/2)": [36, 36, 41, 41, 57, 57, 60, 60, 85, 85, 100, 100, 118, 118, 126, 126, 148, 148, 176, 176, 181, 181, 188, 188, 209, 209, 218, 218, 243, 243, 247, 247, 255, 255, 279, 279, 290, 290, 313, 313, 320, 320, 329, 329, 337, 337, 346, 346, 370, 370, 397, 397, 410, 410, 472, 472, 505, 505, 562, 562, 738, 738, 809, 809, 847, 847, 899, 899, 902, 902, 982, 982, 988, 988, 1006, 1006, 1036, 1036], "q = (1, 0, 1/2)": [36, 36, 57, 57, 66, 66, 76, 76, 88, 88, 108, 108, 111, 111, 120, 120, 134, 134, 169, 169, 188, 188, 199, 199, 210, 210, 214, 214, 237, 237, 245, 245, 251, 251, 280, 280, 288, 288, 306, 306, 323, 323, 333, 333, 339, 339, 361, 361, 366, 366, 389, 389, 405, 405, 475, 475, 510, 510, 560, 560, 723, 723, 809, 809, 872, 872, 898, 898, 901, 901, 982, 982, 993, 993, 998, 998, 1031, 1031]}, "dispersion_cm-1": {"(ζ, 0, 0)": {"ζ = 0": [0, 0, 0, 31, 61, 63, 64, 71, 82, 93, 103, 108, 111, 124, 124, 143, 148, 149, 152, 157, 172, 179, 191, 197, 215, 221, 223, 229, 229, 240, 251, 253, 259, 264, 276, 279, 285, 296, 303, 308, 317, 317, 325, 329, 335, 345, 351, 353, 368, 369, 386, 406, 406, 412, 471, 475, 493, 518, 554, 571, 680, 759, 787, 807, 867, 871, 873, 896, 911, 920, 976, 982, 987, 987, 1004, 1007, 1034, 1040], "ζ = 1/2*": [32, 39, 40, 45, 50, 68, 71, 78, 80, 88, 104, 105, 111, 114, 122, 124, 147, 151, 166, 175, 177, 178, 183, 186, 211, 221, 221, 228, 234, 235, 241, 246, 259, 269, 276, 278, 285, 300, 303, 308, 316, 322, 327, 334, 335, 339, 351, 353, 366, 379, 384, 403, 407, 408, 472, 477, 495, 520, 551, 568, 681, 767, 780, 818, 850, 869, 883, 897, 915, 916, 981, 984, 987, 989, 1002, 1005, 1034, 1040], "ζ = 1": [18, 48, 55, 58, 60, 65, 69, 74, 85, 94, 95, 98, 118, 126, 127, 130, 143, 148, 149, 164, 185, 189, 192, 193, 198, 208, 219, 230, 235, 237, 242, 246, 249, 262, 279, 285, 285, 296, 304, 309, 312, 319, 332, 335, 336, 337, 360, 361, 361, 375, 392, 402, 402, 405, 474, 481, 495, 524, 548, 567, 681, 760, 799, 825, 846, 850, 866, 911, 918, 921, 984, 985, 993, 994, 996, 999, 1031, 1038]}, "(0, ζ, 0)": {"ζ = 0": [0, 0, 0, 30, 61, 63, 65, 72, 85, 90, 103, 108, 112, 120, 124, 143, 148, 149, 150, 157, 172, 179, 193, 204, 215, 221, 229, 229, 234, 240, 243, 252, 259, 264, 267, 276, 285, 296, 304, 308, 317, 321, 325, 328, 341, 346, 351, 352, 368, 369, 381, 406, 407, 410, 471, 475, 502, 518, 550, 571, 680, 759, 807, 840, 848, 871, 873, 899, 909, 922, 976, 982, 986, 995, 1003, 1007, 1026, 1034], "ζ = 1/2*": [-6, 37, 47, 50, 56, 60, 72, 79, 81, 89, 92, 101, 105, 121, 131, 133, 142, 150, 159, 165, 184, 184, 195, 203, 210, 213, 222, 225, 231, 235, 238, 243, 247, 269, 269, 274, 284, 295, 312, 314, 314, 325, 329, 332, 340, 348, 353, 356, 370, 372, 387, 392, 403, 409, 473, 475, 497, 520, 558, 564, 680, 772, 776, 840, 848, 875, 889, 892, 907, 921, 980, 987, 989, 992, 998, 1003, 1027, 1030], "ζ = 3/4*": [-17, 26, 43, 62, 64, 71, 75, 84, 91, 92, 98, 99, 106, 106, 125, 131, 142, 142, 170, 173, 178, 185, 194, 197, 204, 209, 217, 227, 233, 237, 238, 245, 248, 263, 276, 279, 284, 300, 305, 313, 313, 323, 327, 333, 337, 346, 351, 357, 375, 376, 387, 390, 405, 408, 474, 478, 496, 523, 553, 566, 681, 772, 788, 839, 846, 847, 874, 906, 916, 921, 984, 986, 987, 992, 1000, 1001, 1031, 1032], "ζ = 1": [18, 48, 55, 58, 60, 65, 69, 74, 85, 94, 95, 98, 118, 126, 127, 130, 143, 148, 149, 164, 185, 189, 192, 193, 198, 208, 219, 230, 235, 237, 242, 246, 249, 262, 279, 285, 285, 296, 304, 309, 312, 319, 332, 335, 336, 337, 360, 361, 361, 375, 392, 402, 402, 405, 474, 481, 495, 524, 548, 567, 681, 760, 799, 825, 846, 850, 866, 911, 918, 921, 984, 985, 993, 994, 996, 999, 1031, 1038]}, "(0, 0, ζ)": {"ζ = 0": [0, 0, 0, 30, 61, 63, 64, 71, 82, 91, 103, 109, 111, 124, 128, 143, 148, 149, 150, 157, 172, 179, 191, 203, 215, 221, 224, 229, 229, 240, 243, 251, 259, 264, 276, 276, 285, 296, 303, 308, 317, 317, 325, 331, 335, 345, 351, 352, 368, 369, 381, 406, 406, 414, 471, 475, 493, 518, 550, 571, 730, 759, 787, 807, 862, 867, 871, 873, 920, 920, 976, 982, 987, 992, 1004, 1007, 1034, 1039], "ζ = 1/4*": [18, 27, 37, 41, 44, 64, 66, 69, 78, 85, 100, 101, 120, 121, 129, 132, 149, 149, 159, 168, 175, 179, 191, 199, 211, 212, 221, 229, 233, 239, 246, 251, 256, 260, 274, 284, 285, 292, 309, 310, 317, 321, 325, 331, 336, 344, 345, 350, 369, 371, 386, 403, 408, 413, 471, 474, 497, 514, 554, 568, 731, 749, 798, 809, 853, 854, 883, 886, 913, 915, 979, 982, 987, 991, 1005, 1007, 1035, 1038], "ζ = 1/2": [36, 36, 41, 41, 57, 57, 60, 60, 85, 85, 100, 100, 118, 118, 126, 126, 148, 148, 176, 176, 181, 181, 188, 188, 209, 209, 218, 218, 243, 243, 247, 247, 255, 255, 279, 279, 290, 290, 313, 313, 320, 320, 329, 329, 337, 337, 346, 346, 370, 370, 397, 397, 410, 410, 472, 472, 505, 505, 562, 562, 738, 738, 809, 809, 847, 847, 899, 899, 902, 902, 982, 982, 988, 988, 1006, 1006, 1036, 1036]}}, "density_of_states": {"bin_width_cm-1": 100, "percent_of_modes": [14, 17, 18, 18, 6, 4, 1, 2, 6, 9, 4], "percent_imaginary": "<0.1"}, "mean_frequency_cm-1": null, "zero_point_energy_meV_per_atom": null, "vibrational_entropy_J_per_K_mol_atoms": null, "isochoric_heat_capacity_J_per_K_mol_atoms": null}, "structure": {"cell": {"a": 14.443, "b": 7.193, "c": 10.341, "beta": 125.92}, "sites": [["In", "4c", 0.25, 0.25, 0], ["V", "4e", 0, 0.4651, 0.25], ["V", "8f", 0.1159, 0.1016, 0.1773], ["O", "4a", 0, 0, 0], ["O", "8f", 0.0692, 0.3217, 0.193], ["O", "8f", 0.0967, 0.4039, 0.9025], ["O", "8f", 0.1534, 0.0296, 0.8324], ["O", "8f", 0.2252, 0.1266, 0.1666]], "relaxed_in": "r²SCAN", "starting_structure": "a calculated one from the Alexandria database"}, "ground_state": {"method": "r²SCAN", "program": "our DFT code", "energy_above_hull_meV_per_atom": 2, "magnetic_order": "none"}, "notes_on_the_results": {"notes": ["The force constants are from frozen waves at 6 distinct wavevectors, on a superlattice that is at least 14 Å across. One more wave was calculated, where the interpolation was imaginary.", "It isn't settled whether any mode is imaginary. The lowest calculated mode is 6i cm⁻¹ at q = (0, 2/3, 0). That mode's stiffness is within the calculation's noise of zero. It has 64% of its kinetic energy on O, 25% on V and 11% on In. O moves furthest.", "The sums over the modes don't count as values, since they need every mode to be real, which is in doubt. With every imaginary mode taken as a real one of the same size, the sums over the zone give a mean frequency of 401 cm⁻¹, a zero-point energy of 74.5 meV per atom, and at 298 K an entropy of 21.7 and a heat capacity of 18.1 J/(K·mol of atoms). The lowest gap in the spectrum runs from 414 to 468 cm⁻¹.", "The dispersion's lines are in the reciprocal axes of the conventional cell, and run from Γ up to the wave that doubles the primitive cell. A point with * is interpolated, which is least sure for the lowest branches, and can make a real mode imaginary. At ζ = 0 the longitudinal modes have their shift for that direction. A mode with * that lies below the lowest calculated one may be the interpolation's own error. Here the interpolation may well make the lowest modes too soft."]}, "run_times": {"this_property": ["Our DFT code, r²SCAN single point, 233 runs: from 11 s (26 atoms, 48 k-points) to 78 s (78 atoms, 16 k-points) on 16 vCPUs (AMD EPYC), summing to 2.6 h.", "Our DFT code, r²SCAN DFPT permittivity and Born charges with their ground state (26 atoms, 24 k-points, further k-points of its own for the field's response): 25 s on 16 vCPUs (AMD EPYC).", "phonopy, phonon spectrum and thermal properties from given force constants (26 atoms): 11 s on 4 vCPUs (AMD EPYC).", "phonopy, phonon density of states from given force constants (26 atoms): 5 s on 4 vCPUs (AMD EPYC).", "phonopy, phonon dispersion from given force constants (26 atoms): 2 s on 4 vCPUs (AMD EPYC).", "Together these used 42 vCPU-hours."]}}